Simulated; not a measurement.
{"formula": "Cr3Ni3Rh2", "space_group": "Immm", "property": "relaxed structure and formation energy", "method": {"name": "r²SCAN", "program": "dft", "known_error": "On magnetic metals in our tests, it missed measured formation enthalpies by 0.08 eV per atom and volumes by 2% on average. Its competing phases and elements may have used any of our builds. Put on one zero, their energies agreed within 0.13 meV per atom in nine of ten, but about one magnetic run in fifty ended in another state."}, "notes": ["A learned potential took the relaxation's first steps, and DFT finished it. No distortion of lower symmetry was looked for, except any that an order of spins or orbitals brings, so the crystal may be unstable against one.", "The hull is built from a list of measured and predicted phases of these elements, in the same method. Most of those were relaxed by a learned potential and then loosely by DFT, which in a few left the potential's cell as it was.", "In our tests the cohesive energies of 22 transition metals missed by 0.4 eV per atom on average, and a compound carries its elements' errors in proportion.", "The states at the Fermi level are averaged over about 0.1 eV.", "A label such as Cr1 counts that element's sites, in the structure's order.", "The formation energy is relative to antiferromagnetic bcc Cr, ferromagnetic fcc Ni and fcc Rh.", "Our list of phases has no other structure of this formula, so none was compared.", "r²SCAN puts the magnetic metals Cr, Fe and Co too low in energy beside many of their compounds, so one that has been made can seem unstable, most of all where that element is among its competing phases. In our tests, the formation energies of CoSb, Co₂P, Zr₂Co, HfCo₂, FeGe, FeSi and Cr₃Si lay about 0.1 to 0.2 eV per atom above measured ones, but those of Pt's alloys with Cr or Fe (CrPt₃, FePt, FePt₃ and Fe₃Pt) lay about as far below.", "r²SCAN can give a metal moments that are too large, or that the real one lacks, and can choose the wrong order.", "r²SCAN's large moments on Cr made several metals' volumes over 5% too large in our tests."], "values": {"formation_energy_eV_per_atom": -0.014, "energy_above_hull_meV_per_atom": 60, "cohesive_energy_eV_per_atom": 4.43, "band_gap_eV": 0.0, "states_at_fermi_level_per_eV_per_atom": 0.86, "unenhanced_sommerfeld_coefficient_mJ_per_K2_per_mol_of_atoms": 2.03, "density_g_per_cm3": 9.08, "volume_Å3_per_atom": 12.3, "magnetic_order": "antiferromagnetic", "kind_of_order_is_decided_in_this_method": true, "net_moment_μB_per_formula_unit": 0.0, "dimensions_of_bonding": 3, "is_polar": false, "nearest_neighbours_Å": {"Ni–Ni": 2.52, "Cr–Ni": 2.53, "Cr–Cr": 2.56, "Cr–Rh": 2.58}, "neighbours": {"Cr1": "8 Ni (4 at 2.53 and 4 at 2.62 Å) and 4 Cr at 2.56 Å [cuboctahedron]", "Cr2": "2 Cr at 2.56 Å, 6 Ni (2 at 2.57 and 4 at 2.62 Å) and 4 Rh (2 at 2.58 and 2 at 2.60 Å) [cuboctahedron]", "Ni1": "4 Ni at 2.52 Å and 8 Cr (4 at 2.57 and 4 at 2.62 Å) [cuboctahedron]", "Ni2": "2 Ni at 2.52 Å, 6 Cr (2 at 2.53 and 4 at 2.62 Å) and 4 Rh (2 at 2.61 and 2 at 2.65 Å) [cuboctahedron]", "Rh": "4 Cr (2 at 2.58 and 2 at 2.60 Å), 4 Ni (2 at 2.61 and 2 at 2.65 Å) and 4 Rh at 2.62 Å [cuboctahedron]"}, "lowest_mixture_of_other_formulas": [{"formula": "CrRh", "space_group": "P4/mmm", "share_of_atoms": 0.5, "formation_energy_eV_per_atom": -0.15, "structure_is_by_analogy": true}, {"formula": "Ni", "share_of_atoms": 0.375}, {"formula": "Cr", "share_of_atoms": 0.125}], "energy_above_that_mixture_meV_per_atom": 60}, "structure": {"cell": {"a": 3.683, "b": 3.715, "c": 14.381}, "sites": [["Cr", "2a", 0, 0, 0], ["Cr", "4j", 0.5, 0, 0.1236], ["Ni", "2c", 0.5, 0.5, 0], ["Ni", "4j", 0.5, 0, 0.3801], ["Rh", "4i", 0, 0, 0.2515]], "relaxed_in": "r²SCAN", "before_relaxation": {"source": "a calculated one from the Alexandria database", "space_group": "Immm", "cell": {"a": 3.707, "b": 3.757, "c": 14.059}, "sites": [["Cr", "2a", 0, 0, 0], ["Cr", "4j", 0.5, 0, 0.1218], ["Ni", "2c", 0.5, 0.5, 0], ["Ni", "4j", 0.5, 0, 0.3822], ["Rh", "4i", 0, 0, 0.2514]]}}, "run_times": {"relaxation_and_ground_state": ["The learned potential PET-OMat, first guess at the structure, which DFT may not use (8 atoms): 13 s on 4 vCPUs (AMD EPYC).", "r²SCAN single point (8 atoms, 100 k-points, spin-polarised): 4.5 min on 4 vCPUs (Intel Xeon).", "r²SCAN relaxation, 4 runs (spin-polarised): from 27 s (8 atoms, 392 k-points, 6 steps) to 41 s (16 atoms, 462 k-points, 4 steps) on 16 vCPUs (Intel Xeon), summing to 2.1 min.", "r²SCAN single point, 6 runs (8 atoms, light settings): from 11 s (512 k-points) to 46 s (512 k-points, spin-polarised) on 4 vCPUs, summing to 3.0 min.", "r²SCAN single point, 10 runs (spin-polarised): from 11 s (16 atoms, 256 k-points, light settings) to 74 s (16 atoms, 288 k-points, light settings) on 16 vCPUs, summing to 5.6 min.", "r²SCAN single point with band energies (16 atoms, 462 k-points, bands at 226 k-points, spin-polarised): 1.8 min on 16 vCPUs (Intel Xeon).", "Together these used 3.1 vCPU-hours."]}}